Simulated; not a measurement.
{"formula": "K3PbPu3Se8", "space_group": "R-3m", "property": "Bader charges", "method": {"name": "r²SCAN+rVV10, with Bader's analysis of the density", "program": "our DFT code", "known_error": "In our tests on over 100 crystals, our DFT code's and VASP's mean charges of an element differed by 0.01 e in the median, and by about 0.3 e at most, in perchlorates, where our DFT code's match a calculation with all the electrons."}, "notes": ["Sites are numbered by element in the order of the structure's list, and are given only where an element's atoms differ by 0.05 e or more.", "A Bader charge is not an oxidation state: in a salt it's usually smaller, and in an alloy it also counts how the atoms share the space.", "Our own script averages the atoms' charges, and gives any maximum of the density on a bond between two like atoms of a non-metal or metalloid to those atoms.", "Electrons between the atoms, as in an electride, count as an atom's unless the density has a maximum there.", "The values leave out spin–orbit coupling.", "The remaining notes are on the crystal's structure and ground state.", "A partly filled 5f shell has several states in r²SCAN, and a calculation can end in one that is up to 0.1 eV per atom above the lowest, with another gap and another ranking of the magnetic orders.", "r²SCAN puts the filled 5f levels of plutonium too high and the empty ones too low, which can close a gap, and then makes its magnetic order unreliable.", "r²SCAN+rVV10 can give a metal moments that are too large, or that the real one lacks, and can choose the wrong order."], "caution": "The crystal's structure or ground state is in some doubt; see the notes after the results.", "values": {"mean_charges_e": {"K": 0.81, "Pb": 0.9, "Pu": 1.81, "Se": -1.1}, "charges_of_unlike_sites_e": {"Se1": -1.19, "Se2": -1.06}, "mean_basin_volumes_Å3": {"K": 22.1, "Pb": 25.7, "Pu": 20.7, "Se": 38.6}}, "structure": {"cell": {"a": 8.501, "c": 22.371}, "sites": [["K", "9d", 0.5, 0, 0.5], ["Pb", "3a", 0, 0, 0], ["Pu", "9e", 0.5, 0, 0], ["Se", "6c", 0, 0, 0.2641], ["Se", "18h", 0.1558, 0.8442, 0.5968]], "relaxed_in": "r²SCAN+rVV10", "starting_structure": "a calculated one from the Alexandria database"}, "ground_state": {"method": "r²SCAN+rVV10", "program": "our DFT code", "energy_above_hull_meV_per_atom": 36, "magnetic_order": "ferromagnetic", "kind_of_order_is_decided_in_this_method": false}, "notes_on_the_results": {"notes": ["The remaining notes are on the crystal's structure and ground state.", "The ground state's moments on plutonium are the spins alone, without the orbital moments that spin–orbit coupling brings. The real moments on plutonium, and their order, may be quite different, or they may vanish.", "The magnetic order is undecided, since an order that lay near or below parallel spins in rougher runs has no final run on this structure.", "Spin–orbit coupling takes the ground state's density of states at the Fermi level from 0.59 to 0.86 per eV per atom. So large a change may come from a sharp peak, and is then unreliable."]}, "run_times": {"this_property": ["Our DFT code, r²SCAN+rVV10 single point with Bader charges, with its SCF unconverged (15 atoms, 192 k-points, spin-polarised): 12 min on 16 vCPUs (Intel Xeon).", "Our DFT code, r²SCAN+rVV10 single point with Bader charges (15 atoms, 192 k-points, spin-polarised): 24 min on 32 vCPUs (Intel Xeon).", "Together these used 16 vCPU-hours."]}}